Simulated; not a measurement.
{"formula": "C14H13ClN2PdS", "space_group": "P-1", "property": "orbital make-up of the electronic states", "method": {"name": "r²SCAN+rVV10, with Löwdin's projections of the states", "program": "our DFT code", "known_error": "In our tests on 61 crystals, our DFT code and VASP agreed within 0.05 eV on a centre and 1 point on a share nine times in ten, but another choice of orbitals often changes a share by 10 to 60% of itself, and typically moves a centre by 0.1 eV, or by 0.3 for an early metal's d and 0.7 for a metal's p."}, "notes": ["Our DFT code projects the states on free atoms' orbitals, made orthogonal by Löwdin's method, and our own script averages over energy, so counts and shares are approximate.", "A shell's centre is the mean energy of the middle 80% of its filled states, over all its element's atoms, and its marks are the means around their 10% and 90% points. Its count includes its share of the bonds, so a formally empty shell has one too.", "Energies are from the valence-band top, and states are counted down to −12 eV. A shell may have gaps between its marks, so its centre is a mean and needn't be a level. Weight in a distant band can pull a mark far out, and the centre too.", "The shares of the highest filled and the lowest empty state are means over any states that are degenerate with them. Those within 0.3 eV can differ, since a flatter band nearby can outweigh that state.", "The rest of the states lies in shells that aren't named, such as most elements' outer s, or in no orbital, as between the atoms. Most metals' empty p shells aren't projected on, so their neighbours' counts and shares take in part of that weight."], "caution": "Some of these results are doubtful; see the notes after them.", "values": {"filled_shells": {"N 2p": {"electrons_per_atom": 3.2, "centre_eV": -5.22, "lower_mark_eV": -9.2, "upper_mark_eV": -1.3}, "H 1s": {"electrons_per_atom": 0.7, "centre_eV": -5.73, "lower_mark_eV": -10.1, "upper_mark_eV": -3.3}, "Pd 4d": {"electrons_per_atom": 8.8, "centre_eV": -1.9, "lower_mark_eV": -4.9, "upper_mark_eV": -0.4}, "C 2p": {"electrons_per_atom": 2.9, "centre_eV": -4.88, "lower_mark_eV": -9.3, "upper_mark_eV": -1.2}, "S 3p": {"electrons_per_atom": 3.8, "centre_eV": -3.64, "lower_mark_eV": -7.0, "upper_mark_eV": -0.6}, "Cl 3p": {"electrons_per_atom": 5.6, "centre_eV": -1.83, "lower_mark_eV": -3.3, "upper_mark_eV": -0.5}}, "shares_within_0.3_eV_of_the_valence_band_top_percent": {"C 2p": 43, "Pd 4d": 23, "Cl 3p": 10, "S 3p": 10, "N 2p": 7, "H 1s": 2, "the rest": 5}, "shares_within_0.3_eV_of_the_conduction_band_bottom_percent": {"C 2p": 44, "N 2p": 44, "Pd 4d": 5, "Cl 3p": 1, "H 1s": 1, "the rest": 3}, "shares_of_the_highest_filled_state_percent": {"C 2p": 42, "S 3p": 17, "Pd 4d": 16, "Cl 3p": 15, "N 2p": 5, "H 1s": 2, "the rest": 4}, "shares_of_the_lowest_empty_state_percent": {"N 2p": 45, "C 2p": 40, "Pd 4d": 6, "Cl 3p": 2, "H 1s": 1, "the rest": 5}}, "structure": {"cell": {"a": 7.122, "b": 8.714, "c": 11.142, "alpha": 104.97, "beta": 94.36, "gamma": 98.05}, "sites": [["N", "2i", 0.2215, 0.0818, 0.0221], ["N", "2i", 0.2614, 0.9399, 0.9858], ["H", "2i", 0.0525, 0.1588, 0.5651], ["H", "2i", 0.1144, 0.4359, 0.3768], ["H", "2i", 0.0631, 0.4679, 0.8667], ["H", "2i", 0.0966, 0.3653, 0.5704], ["H", "2i", 0.1485, 0.3618, 0.151], ["H", "2i", 0.2236, 0.9699, 0.3972], ["H", "2i", 0.2888, 0.2615, 0.5911], ["H", "2i", 0.2129, 0.3727, 0.9513], ["H", "2i", 0.2458, 0.3678, 0.7942], ["H", "2i", 0.2408, 0.0875, 0.8024], ["H", "2i", 0.2962, 0.9693, 0.5832], ["H", "2i", 0.3742, 0.6948, 0.5177], ["H", "2i", 0.4175, 0.5426, 0.6762], ["Pd", "2i", 0.2889, 0.8113, 0.1071], ["C", "2i", 0.1483, 0.2512, 0.539], ["C", "2i", 0.142, 0.3166, 0.3314], ["C", "2i", 0.1627, 0.2069, 0.4015], ["C", "2i", 0.1588, 0.2752, 0.2046], ["C", "2i", 0.2028, 0.0538, 0.3424], ["C", "2i", 0.1975, 0.1222, 0.1467], ["C", "2i", 0.2203, 0.0087, 0.2164], ["C", "2i", 0.2055, 0.4392, 0.881], ["C", "2i", 0.2777, 0.9682, 0.773], ["C", "2i", 0.2931, 0.8799, 0.8607], ["C", "2i", 0.306, 0.9001, 0.6506], ["C", "2i", 0.3424, 0.7255, 0.8248], ["C", "2i", 0.3512, 0.7456, 0.614], ["C", "2i", 0.3724, 0.6594, 0.7016], ["S", "2i", 0.383, 0.62, 0.9389], ["Cl", "2i", 0.3317, 0.6842, 0.2635]], "relaxed_in": "r²SCAN+rVV10", "starting_structure": "a measured one from the Crystallography Open Database"}, "ground_state": {"method": "r²SCAN+rVV10", "program": "our DFT code", "energy_above_hull_meV_per_atom": 259, "magnetic_order": "none"}, "notes_on_the_results": {"notes": ["What a shell has below the lowest energy that is counted, as in the 2s bands of N, O and F, is left out, so its count can be short. That limit may run through a band here, so the marks and centres of H 1s may depend on it.", "The remaining notes are on the crystal's structure and ground state.", "In our tests on crystals of molecules, so narrow a gap in r²SCAN+rVV10 was typically 25 to 40% narrower than HSE06's."]}, "run_times": {"this_property": ["Our DFT code, r²SCAN+rVV10 single point with density of states (64 atoms, 36 k-points, 336-point k-mesh for the density of states): 2.8 min on 16 vCPUs (AMD EPYC)."]}}